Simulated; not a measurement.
{"formula": "BaSr3Ir", "space_group": "Cmcm", "property": "orbital make-up of the electronic states", "method": {"name": "r²SCAN+rVV10, with Löwdin's projections of the states", "program": "our DFT code", "known_error": "In our tests on 61 crystals, our DFT code and VASP agreed within 0.05 eV on a centre and 1 point on a share nine times in ten, but another choice of orbitals often changes a share by 10 to 60% of itself, and typically moves a centre by 0.1 eV, or by 0.3 for an early metal's d and 0.7 for a metal's p."}, "notes": ["Our DFT code projects the states on free atoms' orbitals, made orthogonal by Löwdin's method, and our own script averages over energy, so counts and shares are approximate.", "A shell's centre is the mean energy of the middle 80% of its filled states, over all its element's atoms, and its marks are the means around their 10% and 90% points. Its count includes its share of the bonds, so a formally empty shell has one too.", "Energies are from the Fermi level, and states are counted down to −12 eV, or −17 for Ba 5p. A shell may have gaps between its marks, so its centre is a mean and needn't be a level. Weight in a distant band can pull a mark far out, and the centre too.", "Densities of states are of both spins, and are converged to about 5%, except beside narrow peaks and in dips. Those at the Fermi level are averaged over about 0.1 eV, so beside a steep edge they take in its tail.", "The rest of the states lies in shells that aren't named, such as most elements' outer s, or in no orbital, as between the atoms. Most metals' empty p shells aren't projected on, so their neighbours' counts and shares take in part of that weight.", "The empty d shells of Ba and Sr are projected on for the shares, and not for the counts.", "The d shells of Ba and Sr are wide enough to take in part of the neighbours' states, so their weight at the Fermi level can be too high.", "These states are calculated without spin–orbit coupling, which would split Ba 5p and Ir 5d."], "caution": "The crystal's structure or ground state is in some doubt; see the notes after the results.", "structure": {"cell": {"a": 9.403, "b": 10.605, "c": 9.147}, "sites": [["Ba", "4c", 0, 0.2277, 0.25], ["Sr", "4c", 0, 0.7693, 0.25], ["Sr", "8e", 0.297, 0, 0], ["Ir", "4c", 0, 0.495, 0.25]], "relaxed_in": "r²SCAN+rVV10", "starting_structure": "a calculated one from the Alexandria database"}, "values": {"filled_shells": {"Ba 5p": {"electrons_per_atom": 6.0, "centre_eV": -14.16, "lower_mark_eV": -14.2, "upper_mark_eV": -14.1}, "Ir 5d": {"electrons_per_atom": 8.9, "centre_eV": -1.79, "lower_mark_eV": -2.1, "upper_mark_eV": -1.4}}, "states_at_the_fermi_level_per_eV_per_atom": 0.62, "mean_states_per_eV_per_atom_in_ranges_from_the_fermi_level": {"−1.5 to 0 eV": 0.7, "−0.3 to 0 eV": 0.64, "0 to 0.3 eV": 0.53, "0 to 1.5 eV": 0.99}, "shares_at_the_fermi_level_percent": {"Sr 4d": 49, "Ba 5d": 22, "Ir 5d": 5, "the rest": 24}, "states_at_the_fermi_level_per_eV_per_atom_of_its_element": {"Ba 5d": 0.68, "Sr 4d": 0.51, "Ir 5d": 0.15}}, "ground_state": {"method": "r²SCAN+rVV10", "program": "our DFT code", "energy_above_hull_meV_per_atom": 26, "magnetic_order": "none"}, "notes_on_the_results": {"notes": ["Within 1.5 eV of the Fermi level the density of states, per eV and atom and averaged over about 0.1 eV, is highest (1.35) at +1.35 eV. Within 1.5 eV of the Fermi level it is lowest (0.48) at −1.20 eV.", "The remaining notes are on the crystal's structure and ground state.", "Another structure of this formula, one from OQMD in space group P2_1, lies 10 meV per atom below the crystal."]}, "run_times": {"this_property": ["Our DFT code, r²SCAN+rVV10 single point with density of states, 2 runs (10 atoms, 100 k-points, 700-point k-mesh for the density of states): 40 to 56 s each on 16 vCPUs (Intel Xeon).", "Of these, the runs added for the analysis of the shells (methods run: r²SCAN+rVV10) used 11 vCPU-minutes.", "Of these, the runs added for the analysis of the Fermi level (methods run: r²SCAN+rVV10) used 15 vCPU-minutes.", "A calculation may also rest on runs that weren't added for it."]}}